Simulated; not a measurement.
{"formula": "CuNiInF6", "space_group": "P-31c", "property": "magnetocrystalline anisotropy and orbital moments", "method": {"name": "r²SCAN with spin–orbit coupling, by second variation with a local stand-in for r²SCAN's exchange–correlation kernel in the spins' response", "program": "dft", "known_error": "On 20 ferromagnetic metals in our tests, given their measured structures and orders, it had the measured easy direction for 15 and the anisotropy constant within a factor of two for 10, but another order can reverse its sign."}, "notes": ["These values belong to the calculated collinear order, which may well not be the real one, and another order would have others.", "The finest k-mesh has 1,568 points, with 130 empty bands and a smearing of 0.1 eV.", "The remaining notes are on the crystal's structure and ground state.", "r²SCAN+U can choose the wrong magnetic order, or give one to a crystal that really has none."], "caution": "The crystal's structure or ground state is in some doubt; see the notes after the results.", "structure": {"cell": {"a": 5.399, "c": 9.032}, "sites": [["Cu", "2b", 0, 0, 0], ["Ni", "2c", "1/3", "2/3", 0.25], ["In", "2d", "2/3", "1/3", 0.25], ["F", "12i", 0.0114, 0.3552, 0.1313]], "relaxed_in": "r²SCAN+U (U = 2.4 eV on Ni)", "starting_structure": "a calculated one from the Alexandria database"}, "values": {"anisotropy_constant_MJ_per_m3": null}, "ground_state": {"method": "r²SCAN+U", "program": "dft", "energy_above_hull_meV_per_atom": 136, "magnetic_order": "antiferromagnetic", "kind_of_order_is_decided_in_this_method": false}, "notes_on_the_results": {"notes": ["None of the figures below is given as a value, since it is an oxide or a halide that comes out as a metal, which is often false and then spoils the anisotropy.", "Spin–orbit coupling is added to the collinear state by second variation. In r²SCAN the spin moments within atomic spheres are Ni ±1.67, F ±0.04 μB. This calculation leaves out the U, so its moments and gap differ from the ground state's.", "The spins come out lying in the plane at right angles to c. Along c they cost 0.0283 meV per magnetic atom more, so K = −0.0398 MJ/m³, to within about 0.0266 from the k-points and their smearing.", "Orbital moments within atomic spheres, in second variation, with the spins along c and then along [1 −1 0], and positive where parallel to the atom's spin: Ni 0.085 and 0.082 μB.", "In the calculated order, spins are parallel out to 5.40 Å, and opposed in all of the Ni–Ni pairs at 5.49 Å and in all at 7.70 Å. The real crystal's pattern can be another.", "The remaining notes are on the crystal's structure and ground state.", "The magnetic order is undecided, since the lowest states are too close to rank with confidence.", "The crystal comes out as a metal with its U, which suits insulators: a U favours moments, and an order of charges or orbitals that would open a gap can be missed."]}, "run_times": {"this_property": ["r²SCAN single point with force-theorem magnetic anisotropy, 2 runs (18 atoms, 196 k-points, spin-polarised): 69 s and 3.4 min (1,568-point k-mesh for the non-self-consistent bands) on 16 vCPUs (AMD EPYC).", "pymatgen, Ewald sums of magnetic dipoles: 1 s on 4 vCPUs (AMD EPYC).", "Together these used 73 vCPU-minutes."]}}